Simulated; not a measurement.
{"formula": "Ca3In2", "space_group": "C2/c", "property": "optical response and colour of a metal", "method": {"name": "r²SCAN", "program": "dft", "known_error": "In our tests on 21 metals, its reflectance near 633 nm missed the measured one by 4 percentage points in the median, but by 19 to 28 in copper, TiN and AuAl₂, and in an earlier test by 38 in VN."}, "notes": ["The spectrum is that of independent particles, without local fields or spin–orbit coupling. The free electrons' damping isn't calculated, but taken as 0.1 eV. The transitions between bands are smeared by 0.1 eV, and their lifetimes, which would smooth peaks and dips, are left out.", "A reflectance is a flat surface's at normal incidence, and the colour is that of its mirror reflection in daylight. They and ε are means over polarisations. The film is free-standing and has that mean ε, and the sunlight is AM1.5G. The sphere is far smaller than the wavelength, and a value for a range is a mean over photon energy.", "The lowest plasmon is taken as the first energy at which ε₁ rises through zero with an ε₂ under 2, or under 5 if that zero is sharp. The strongest peak of energy loss can lie far higher. Over 8 eV ε₁ often grazes zero, so the plasmon can be many eV wide, and another zero could have counted. Its energy hasn't been tested against measurement."], "values": {"unscreened_plasma_energy_of_free_electrons_eV": 2.72, "least_unscreened_plasma_energy_over_polarisations_eV": 2.44, "polarisation_of_plasmon_and_onset": "in the direction in which the crystal conducts best", "lowest_plasmon_eV": 10.66, "interband_onset_eV": null, "reflectance_percent": {"450 nm": 52, "550 nm": 60, "633 nm": 62, "650 nm": 63}, "permittivity_at_633_nm": {"ε1": -8.0, "ε2": 12}, "interband_ε2": {"0.5 eV": 39, "0.75 eV": 35, "1 eV": 33, "1.25 eV": 41, "1.5 eV": 23, "2 eV": 12, "3 eV": 4.8, "5 eV": 5.4}, "plasmonic_quality_−ε1/ε2_at_633_nm": 0.64, "colour_CIELAB": {"L*": 82, "a*": -1, "b*": 6, "C*": 7}, "sunlight_absorbed_by_an_opaque_piece_percent": 39, "daylight_through_a_10_nm_film_percent": 38, "width_of_hyperbolic_range_eV": 0.0, "absorption_of_a_small_sphere_in_water_um2_per_um3": {"400 to 700 nm": 34, "700 to 1350 nm": 5.4}, "mean_interband_ε2_from_800_to_2500_nm": 35}, "structure": {"cell": {"a": 8.875, "b": 8.55, "c": 8.754, "beta": 110.02}, "sites": [["Ca", "4e", 0, 0.1795, 0.25], ["Ca", "8f", 0.2012, 0.4546, 0.9735], ["In", "8f", 0.1016, 0.2098, 0.6519]], "relaxed_in": "r²SCAN", "starting_structure": "a calculated one from the Open Quantum Materials Database"}, "ground_state": {"method": "r²SCAN", "program": "dft", "energy_above_hull_meV_per_atom": 16, "magnetic_order": "none"}, "notes_on_the_results": {"notes": ["The free electrons' plasma energy is 2.72 eV (3.1 at 47° from c, 2.6 along b and 2.4 at 27° from a). The plasmon is given for light polarised in the direction in which the crystal conducts best. That polarisation's ε₁ first rises through zero at 1.11 eV, but with an ε₂ of 22 that is too damped to count as a plasmon. The lowest zero that is sharp, or has little loss, is the plasmon at 10.66 eV.", "Up to 8 eV, the mean ε₂ of the transitions between bands has a local peak of 43 at 1.2 eV. For light polarised in the direction in which the crystal conducts best, the ε₂ of the transitions between bands is already over 1 at 0.3 eV, the lowest energy that is looked at, so no onset is given. A clear window, in which it stays under 1 just above the plasmon, is looked for only where the plasmon lies under 5 eV.", "At 633 nm, by axis, ε is −12 + 12i at 30° from a, −8.1 + 12i along b and −3.9 + 13i at 50° from c. Depending on the polarisation, the reflectance runs from 54 to 69%, a contrast of 16 points by the unrounded values.", "The absorption of a small sphere of it in water has no strong, clear peak between 0.5 and 5 eV, but rises to 84 μm² per μm³ by 5 eV. The sphere's plasmon needs ε₁ near −3.5 and a small ε₂.", "From 3.18 eV to 4.45 eV, ε₁ is negative for one polarisation and positive for another, and that is the widest of several such stretches. But to count as hyperbolic it has to be larger in size than ε₂ in both, and no such range is 0.05 eV wide. Within that stretch it comes nearest at 3.48 eV, where ε is −1.8 + 4.1i along b and 1.4 + 5.1i perpendicular to the ab plane."]}, "run_times": {"this_property": ["r²SCAN single point with independent-particle optics (10 atoms, 192 k-points, 172 bands, k·p interpolation between the k-points): 42 s on 16 vCPUs (AMD EPYC)."]}}